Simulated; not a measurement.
{"fragment": "Ru(CO)2", "formula": "RuC2O2", "face": "CsCl-type RuSi(110)", "about": "Part of a network of reactions for the thermal atomic layer deposition of RuSi on itself. The slab was cut from the crystal at rev-vdW-DF2's lattice (a = 2.931 Å), and is 6.3 Å thick, with its lowest 50% of atoms held and Ru and Si outermost. In rev-vdW-DF2 it had the lowest surface energy of 8 endings of 5 low-index faces that aren't polar, each in its smallest cell, at chemical potentials midway between those of the film's equilibria with its two neighbouring solids. In rev-vdW-DF2's tests of this slab with Cl, CO and an adatom, a finer k-mesh than the energies' moved an energy of adsorption by up to 0.03 eV (1.5%), a wider cell (where the site was the same) by 0.02 eV (1.1%), and more held layers by 0.04 eV (2.2%), where the percentages are of those energies' mean size. The film is taken to be this form of the crystal, though it may grow in another, or be amorphous.", "method": "Plane-wave PAW DFT. rev-vdW-DF2 made the structures and vibrations, from starts that learned potentials proposed, and r²SCAN+rVV10, optB88-vdW and RPBE are single points on those structures. optB88-vdW is close kin to rev-vdW-DF2, so their agreement shows little, and RPBE has no dispersion, so it binds large fragments too weakly. A star marks what is adsorbed. Each fragment is alone in its cell on a clean face, where a film that grows is crowded and rough. Energies are electronic, with no zero-point energy unless they say so. The slab is Ru32Si32, with its lowest 32 atoms held, in a cell of 0.97 nm² by 22.5 Å, with a dipole correction. Its k-mesh is 2×2 shifted for structures and 3×3 for energies, which are extrapolated from a Gaussian smearing of 0.2 eV. Each energy had a search for lower electronic states. rev-vdW-DF2's also tested for a magnet, and the other methods have spin only where it found one. Free molecules and solids were relaxed in rev-vdW-DF2 too, in cells and meshes of their own, and each method has one cutoff for them and the slab. Atoms count as bonded within 1.22 times the sum of their covalent radii plus 0.1 Å, and hollows of different stacking aren't told apart. Wavenumbers are with the slab held still, so by the reduced mass the stretch of a bond to one of its atoms is too low, by up to about half where that atom is much the lighter.", "search": "The learned potential PET-MAD relaxed 112 starts, which were made by docking it at random sites. It then tried 96 changes to the lowest. Another learned potential relaxed 144 more starts. DFT relaxed 5 of the proposed structures.", "known_errors": ["Against 9 binding energies of H, O and small molecules on Ru, Rh and Ir, derived from measurements, the mean absolute error was 0.33 eV (29% of the mean size) in rev-vdW-DF2, 0.49 (43%) in r²SCAN+rVV10, 0.33 (29%) in optB88-vdW and 0.29 (25%) in RPBE. In rev-vdW-DF2, all of them were too strong. RPBE's error is mostly that of NH₃ and two alkanes, which it binds too weakly or not at all. In rev-vdW-DF2, 7 differences between them of over 0.2 eV (0.61 on average) were 25% off, and 100% had the right sign. So rev-vdW-DF2 missed our pass mark (0.2 eV and 25%, with differences under 50% off and 85% right in sign). Trends between faces are barely tested. No measured case had a halogen, a precursor or a large ligand, or was on Mo or a compound.", "In all 26 whole reactions that were checked against tabulated enthalpies (of metal halides, carbonyls and RuO₄), all four methods put the way from the gaseous precursor to the film too far uphill, by a mean 1.6 to 1.9 eV a molecule (47% to 57% of the mean size). Their spread doesn't show this error, and how it's shared among the steps is unknown.", "A random 75 early fragments were searched again, about three times as hard and from another seed. In rev-vdW-DF2 that found a state over 0.1 eV lower (3% of a mean formation energy) in 6 of them, by at most 0.8 eV. The larger ones among them had had about 50 to 65 starts on PET-MAD, where later ones have 112."], "formation_energy_eV": {"reaction": "Ru(solid) + 2 CH4(g) + 2 H2O(g) → Ru(CO)2* + 6 H2(g)", "rev-vdW-DF2": 3.13, "r²SCAN+rVV10": 3.47, "optB88-vdW": 2.93, "RPBE": 3.7, "range": "0.77 eV, 23% of their mean size (0.54 eV without RPBE)", "signs": "agree"}, "in_rev-vdW-DF2": {"bonded": "Ru to 2 Ru and 2 Si; C to 1 Ru", "bonds_to_the_slab_Å": {"Ru1–Si(s)": [2.32, 2.32], "Ru1–Ru(s)": [2.8, 2.82], "C2–Ru(s)": [1.93]}, "own_bonds_Å": {"Ru1–C2": 2.17, "C2–O3": 1.18, "Ru1–C4": 1.9, "C4–O5": 1.16}, "bader_charge_e": -0.82, "bader_charges_e": {"Ru1": -0.19, "C2": 0.72, "O3": -1.07, "C4": 0.83, "O5": -1.1}, "work_function_eV": {"clean": 5.14, "with_it": 5.4}, "d_band_centre_of_the_bonded_atoms_when_clean_eV": -1.33, "largest_move_of_a_slab_atom_Å": 0.27, "wavenumbers_cm-1": "51 56 78 109 139 165 201 331 410 414 414 460 483 1827 1933", "poses_and_their_eV_above_it_on_the_structures_mesh": [["Ru to 2 Ru and 2 Si; C to 1 Ru", 0.0], ["Ru to 2 Ru and 2 Si", 0.13], ["Ru to 2 Ru and 1 Si; C to 1 Ru (×2)", 0.76]], "structure_Å": "Ru1 0.00 0.00 1.70; C2 1.75 -1.25 1.97; O3 1.96 -1.40 3.12; C4 -1.38 0.97 2.55; O5 -2.16 1.52 3.22; Si(s) 0.88 1.31 0.00; Si(s) -0.94 -1.27 0.00; Ru(s) 1.84 -1.31 0.04; Ru(s) -1.74 1.23 -0.16"}, "run_times": ["a search for a fragment's poses with the learned potential PET-MAD (69 atoms): 656 s on 16 vCPUs (AMD EPYC).", "relaxations with a learned potential, and not DFT (69 atoms): 47 s on one shared H100.", "rev-vdW-DF2 relaxation of a slab, 6 runs (64 to 69 atoms): 22 to 178 s each on 16 vCPUs (AMD EPYC).", "rev-vdW-DF2 single point on a slab, with a search for lower electronic states, 3 runs (64 to 69 atoms): 13 to 215 s each on 16 vCPUs (AMD EPYC).", "r²SCAN+rVV10 single point on a slab, with a search for lower electronic states, 2 runs (64 to 69 atoms): 57 to 143 s each on 16 vCPUs (AMD EPYC).", "optB88-vdW single point on a slab, with a search for lower electronic states, 2 runs (64 to 69 atoms): 25 to 35 s each on 16 vCPUs (AMD EPYC).", "RPBE single point on a slab, with a search for lower electronic states, 2 runs (64 to 69 atoms): 15 to 31 s each on 16 vCPUs (AMD EPYC).", "rev-vdW-DF2 force constants of an adsorbate by finite differences in the DFT code (69 atoms): 363 s on 16 vCPUs (AMD EPYC)."]}